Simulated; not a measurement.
{"formula": "Ca2Ag4Al5", "space_group": "Fmmm", "property": "electric field gradients and quadrupole couplings", "method": {"name": "r²SCAN", "program": "dft", "known_error": "In our tests on 74 crystals, 83 quadrupole couplings of various elements lay typically 10% from the measured ones, and within 25% four times in five, though small ones can be far off."}, "notes": ["The gradients are for atoms at rest. Vzz is the tensor's principal value of largest size. A coupling is the size of eQVzz/h, for the isotope's tabulated quadrupole moment Q (Stone, IAEA, INDC(NDS)-0833, 2021). A site's number counts its element's sites in the structure's order."], "caution": "Some of these results are doubtful; see the notes after them.", "values": {"sites": {"Ca": {"Vzz_1e21_V_per_m2": 2.33, "asymmetry": 0.1, "isotope": "43Ca", "quadrupole_coupling_size_MHz": 2.3, "highest_NQR_line_MHz": 0.493}, "Ag": {"Vzz_1e21_V_per_m2": -5.78, "asymmetry": 0.0}, "Al1": {"Vzz_1e21_V_per_m2": -0.91, "asymmetry": 0.32, "Vzz_axis": "along c", "isotope": "27Al", "quadrupole_coupling_size_MHz": 3.22, "highest_NQR_line_MHz": 0.947}, "Al2": {"Vzz_1e21_V_per_m2": 0.53, "asymmetry": 0.71, "Vzz_axis": "at 27° to its shortest bond (to Al)", "isotope": "27Al", "quadrupole_coupling_size_MHz": 1.88, "highest_NQR_line_MHz": 0.521}, "Al3": {"Vzz_1e21_V_per_m2": 3.15, "asymmetry": 0.56, "Vzz_axis": "along b", "isotope": "27Al", "quadrupole_coupling_size_MHz": 11.2, "highest_NQR_line_MHz": 3.18}}}, "structure": {"cell": {"a": 5.46, "b": 9.471, "c": 17.239}, "sites": [["Ca", "8i", 0, 0, 0.379], ["Ag", "16m", 0, 0.1634, 0.1297], ["Al", "4a", 0, 0, 0], ["Al", "8e", 0.25, 0.25, 0], ["Al", "8f", 0.25, 0.25, 0.25]], "relaxed_in": "r²SCAN", "starting_structure": "a calculated one from the Alexandria database"}, "ground_state": {"method": "r²SCAN", "program": "dft", "energy_above_hull_meV_per_atom": 55, "magnetic_order": "none"}, "notes_on_the_results": {"notes": ["At Al1, a coarser mesh of k-points changes the gradient by 6%.", "By Löwdin's projections, Al1's p orbital along the axis of Vzz holds 1.03 electrons, and the two across it 0.80 each on average; Al2's p orbital along the axis of Vzz holds 0.73 electrons, and the two across it 0.94 each on average; Al3's p orbital along the axis of Vzz holds 0.79 electrons, and the two across it 0.90 each on average. These counts move charge from anions to cations, so they compare only between sites with like neighbours, and to about 0.03 electron. In our tests such counts followed large changes of a gradient, but not always those of about 10%.", "At Ca and Ag, a coarser mesh of k-points may change the gradient by up to a quarter, or by 0.04 × 10²¹ V/m² where it is small."]}, "run_times": {"this_property": ["r²SCAN single point with electric field gradients (11 atoms, 1,029 k-points): 13 s on 16 vCPUs (AMD EPYC).", "r²SCAN single point with electric field gradients (11 atoms, 405 k-points): 18 s on 4 vCPUs (AMD EPYC).", "r²SCAN single point (11 atoms, 405 k-points): 26 s on 4 vCPUs (AMD EPYC).", "Together these used 6.4 vCPU-minutes."]}}